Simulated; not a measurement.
{"title": "Diffusion of Sb through Ti₃SiC₂, by Si vacancies", "series": ["Guests in Ti₃SiC₂, on the Si site", "Sb in conducting carbides, on a non-metal's site"], "method": "Plane-wave PAW DFT in our DFT code, in a neutral periodic cell of the ideal crystal, of fixed size, at 0 K, with no zero-point energy or spin–orbit coupling. The learned potential PET-OMat-S 1.0 proposed starting structures, and gives none of the values. r²SCAN relaxed them with quicker settings: a 2×2×2 k-mesh, a smearing of 0.2 eV, coarser grids, larger cores for a host's late metals, and plane waves that fade out around 390 eV. r²SCAN's energies are single points at those structures, on a 6×6×4 mesh (interpolated from a coarser one) with that cutoff at 390 eV and a search for lower electronic and magnetic states, and are extrapolated from a smearing of 0.1 eV to none. PBEsol, RPBE and optB86b-vdW gave single points on the coarse mesh, with spin only where r²SCAN has moments and with those structures stretched to each one's own lattice, and take r²SCAN's correction for the mesh.", "search": "The potential found 5 forms and tried 26 paths between them. r²SCAN then made 4 relaxations, screened the saddles that could matter by single points, and made 3 climbing-image elastic bands, from bent starts. No saddle's vibrations were calculated. The search allows one vacancy, within 6.1 Å of the guest, and at most one host atom on a wrong site, so it leaves out clusters of vacancies. This is diffusion through the perfect lattice, while in a real film grain boundaries are often much faster.", "definitions": "The migration barrier is the highest saddle of the lowest path found on which the guest can travel without end, over the defect's lowest form. The pair has to travel as a whole, so the vacancy must also get round the guest, or leave it and come back. A binding energy is positive where the two attract. The activation energies are the highest saddle over the lone guest on its site, with and without the cost of making the vacancy, and hold at low temperature while few guests are paired. But where a vacancy costs less than the binding energy, most guests on these sites are paired in equilibrium, so the one with equilibrium vacancies counts from the pair, and equals the migration barrier. Clusters aren't allowed for. A guest that prefers another sort of site has to pay that difference too. A removed host atom joins its own pure element (hexagonal close-packed Ti; diamond-cubic Si; diamond), so energies for different sites aren't for one equilibrium. A relaxation volume is by how much the defect would swell the crystal at a fixed shape (which the bulk modulus also assumes), and directions are on the conventional cell's three axes.", "known_errors": "Against measurements, the main method's activation energies with equilibrium vacancies, taken at a pure element's chemical potential or midway between the two and not at these records' narrower limits, were 51% off on average (2.25 eV, and at worst 101% too high, for Mo in MoSi₂) for 10 cases in TiC, ZrC, NbC, NiAl, MoSi₂, TiSi₂, CoSi₂ and TiN, and 9 were too high. That misses our mark for the values. The other functionals erred alike. The cell's size and the search's limits explain a part. The rest, which wasn't tested, is probably that real samples are off stoichiometry, and diffuse by clusters of defects or along boundaries. So diffusion in a real film may be many decades faster. The barrier wasn't checked apart from the other terms. In tests, a final mesh 1.6 times as dense moved 9 barriers by 0.01 eV on average (0.4% of their size, and 0.03 eV at most), and 21 vacancies' formation energies by 0.03 eV on average (1.4% of their size, and 0.13 eV at most). Cells of twice the size moved 14 barriers by 0.09 eV on average (3.0% of their size, and 0.39 eV at most), and 12 vacancies' formation energies by 0.07 eV on average (2.3% of their size, and 0.29 eV at most). VASP in our DFT code's place moved 7 barriers by 0.01 eV on average (0.3% of their size, and 0.02 eV at most), and 4 vacancies' formation energies by 0.01 eV on average (0.3% of their size, and 0.02 eV at most). The search can miss a lower path or form. Of 53 routes that a test searched again, twice as hard and with other potentials, 4 ended with a saddle or a resting form over 0.1 eV lower, and 2 with one that much higher, by up to 23% of the barrier. Binding energies are less sure in proportion. The denser mesh moved 7 of them by 0.03 eV on average (9% of their size, and 0.06 eV at most), and the larger cells moved 10 by 0.04 eV (10%, and 0.14 eV at most).", "host": {"name": "Ti₃SiC₂", "structure": "layered MAX phase", "space_group": "P6_3/mmc (194)", "r²SCAN lattice constants, Å": [3.067, 3.067, 17.681], "r²SCAN bulk modulus, GPa": 193, "supercell": "192 sites, at least 12.27 Å from their images", "formation energy, eV per atom": {"r²SCAN": -0.97, "PBEsol": -0.93, "RPBE": -0.86, "optB86b-vdW": -0.93}, "r²SCAN mean Bader charges, e": {"Ti": 1.62, "Si": -1.04, "C": -1.92}}, "values": {"migration barrier, eV": {"r²SCAN": 0.7, "PBEsol": 0.83, "RPBE": 0.72, "optB86b-vdW": 0.78}, "vacancy's formation energy, eV": {"against pure Si": {"r²SCAN": 2.04, "PBEsol": 2.48, "RPBE": 1.96, "optB86b-vdW": 2.3}}, "activation energy with equilibrium vacancies, eV": {"against pure Si": {"r²SCAN": 2.65, "PBEsol": 3.2, "RPBE": 2.58, "optB86b-vdW": 2.97}}, "binding energy of the lowest pair, eV": {"r²SCAN": 0.09, "PBEsol": 0.11, "RPBE": 0.09, "optB86b-vdW": 0.11}, "activation energy at a fixed concentration of vacancies, eV": {"r²SCAN": 0.61, "PBEsol": 0.72, "RPBE": 0.62, "optB86b-vdW": 0.67}, "r²SCAN binding energy of a pair 5.31 Å apart, eV": 0.04, "the path's highest hop that moves the guest": {"in which": "the guest moves 2.82 Å", "its top over the lowest pair, eV": {"r²SCAN": 0.7, "PBEsol": 0.83, "RPBE": 0.72, "optB86b-vdW": 0.78}}, "directions": "That barrier is for travel within the (0 0 1) plane or any equivalent. No way in all three dimensions was established. A vacancy that goes further than 6.1 Å from the guest wasn't tried, and might open more directions at that barrier.", "agreement": "r²SCAN, PBEsol, RPBE and optB86b-vdW put the migration barrier from 0.70 to 0.83 eV, a spread of 19% of r²SCAN's value."}, "rates": {"about": "Each is log₁₀ of a rate in s⁻¹, as ν exp(−E/kT) with that functional's energy. ν is 1.9 THz, the frequency in a sine-shaped well of the limiting hop's r²SCAN height, length and mass. That leaves out the entropy and the number of equivalent hops, which can add two or more decades, and an error of 0.1 eV is 0.75 decades at 400 °C.", "one pair's passages over the highest saddle": {"100 °C": {"r²SCAN": 2.8, "PBEsol": 1.1, "RPBE": 2.6, "optB86b-vdW": 1.8}, "400 °C": {"r²SCAN": 7.0, "PBEsol": 6.1, "RPBE": 6.9, "optB86b-vdW": 6.5}, "800 °C": {"r²SCAN": 9.0, "PBEsol": 8.4, "RPBE": 8.9, "optB86b-vdW": 8.6}}}, "the lowest form, in r²SCAN": {"form": "The guest is on a site of Si, 0.12 Å from its centre. Empty site: Si (2.9 Å from the guest).", "guest's nearest atoms' distances, Å": {"Ti": [2.7, 2.7, 2.75, 2.75, 2.8, 2.8], "Si": [3.08, 3.19, 3.2, 3.22, 3.27]}, "guest's Bader charge, e": -1.04, "guest's Bader volume, Å³": 27.1, "guest's moment, μB": 0.0, "relaxation volume, Å³": 7.3, "atoms around the guest (x y z from it, Å)": "Ti -0.09 -1.69 -2.10; Ti -0.09 -1.69 2.10; Ti 1.52 1.01 2.05; Ti 1.52 1.01 -2.05; Ti -1.61 1.02 2.05; Ti -1.61 1.02 -2.05; Si -1.60 -2.63 0.00; Si 3.19 0.02 0.00; Si -3.20 0.13 0.00; Si 1.54 2.83 0.00; Si -1.63 2.83 0.00"}, "the highest saddle, in r²SCAN": {"on a hop in which": "the guest moves 2.82 Å", "guest's nearest atoms' distances, Å": {"Ti": [2.57, 2.57, 2.92, 2.93, 2.93, 2.93], "Si": [2.62, 3.04], "C": [3.24, 3.25]}, "guest's Bader charge, e": -1.12, "guest's Bader volume, Å³": 29.6, "guest's moment, μB": 0.03, "relaxation volume, Å³": 9.6, "atoms around the guest (x y z from it, Å)": "Ti -1.12 -0.65 2.22; Ti -1.12 -0.65 -2.22; Si 2.28 1.30 0.00; Ti 0.50 2.03 2.04; Ti 0.50 2.03 -2.05; Ti 2.01 -0.58 2.04; Ti 2.01 -0.58 -2.04; Si -2.63 -1.52 0.00; C 0.48 0.27 3.20; C 0.48 0.27 -3.20"}, "path": {"about": "Energies here are r²SCAN's with the quicker settings, over form A, which is the lowest with the final ones. These hops can be repeated without end, and each round advances the guest by 2.66 Å along [2 1 0] on average.", "forms": {"A": {"energy, eV": 0.0, "form": "The guest is on a site of Si, 0.12 Å from its centre. Empty site: Si (2.9 Å from the guest)."}, "B": {"energy, eV": 0.09, "form": "The guest is on a site of Si, 0.01 Å from its centre. Empty site: Si (5.3 Å from the guest)."}}, "hops": [{"from": "A", "to": "B", "in which": "an atom of Si moves 2.89 Å", "top, eV": 0.61}, {"from": "B", "to": "A", "in which": "an atom of Si moves 2.89 Å", "top, eV": 0.61}, {"from": "A", "to": "A", "in which": "the guest moves 2.82 Å", "top, eV": 0.7}, {"from": "A", "to": "A", "in which": "an atom of Si moves 3.11 Å", "top, eV": 0.48}]}, "run_times": ["r²SCAN relaxation of the perfect supercell, in our DFT code (192 atoms): 189 s on 16 vCPUs (AMD EPYC).", "r²SCAN single points at the full cutoff, on the fine mesh with a search for lower electronic states, and on the coarse mesh, in our DFT code, 2 runs (191 to 192 atoms): 1,131 to 1,144 s each on 32 vCPUs (AMD EPYC, Intel Xeon).", "single points in PBEsol, RPBE, optB86b-vdW, in our DFT code, 2 runs (191 to 192 atoms): 349 to 435 s each on 8 vCPUs (AMD EPYC, Intel Xeon).", "relaxations of a reference crystal or molecule in each functional, in our DFT code, 10 runs (2 to 12 atoms): 4 to 56 s each on 8 vCPUs (AMD EPYC).", "a search for forms and paths with the learned potential PET-OMat-S 1.0, which only proposes structures (191 atoms): 535 s on 8 vCPUs (AMD EPYC).", "a stretch of the search for the lowest path, which is many r²SCAN relaxations and elastic bands, in our DFT code (191 atoms): 131 s on one H100.", "r²SCAN single points at the full cutoff, on the fine mesh with a search for lower electronic states, and on the coarse mesh, in our DFT code, 6 runs (191 to 192 atoms): 63 to 156 s each on one H100.", "single points in PBEsol, RPBE, optB86b-vdW, in our DFT code, 2 runs (191 to 192 atoms): 12 to 109 s each on one H100.", "a search for single sites' forms with the learned potential PET-OMat-S 1.0, which only proposes structures, 2 runs (191 to 192 atoms): 57 to 1,335 s each on 4 vCPUs (AMD EPYC, Intel Xeon).", "r²SCAN relaxations of one site, in our DFT code, 2 runs (191 to 192 atoms): 187 to 210 s each on 8 vCPUs (AMD EPYC, AMD EPYC 9755)."]}